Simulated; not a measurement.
{"formula": "Sr4CrTa3O12", "space_group": "Im-3m", "property": "magnetic ground state among collinear orders", "method": {"name": "r²SCAN+U (U = 1 eV on Cr)", "program": "dft", "known_error": "On oxides and halides with a U in our tests, it told rightly whether a magnet has a net moment or is an antiferromagnet in 158 of 184, missed measured ordered moments by 0.3 μB on average, and gave an order to 10 of 11 that really have none. Its competing phases and elements may have used any of our builds. Put on one zero, their energies agreed within 0.13 meV per atom in nine of ten, but about one magnetic run in fifty ended in another state."}, "notes": ["The moments are spins alone, and a site's is that within a sphere whose radius is about 0.4 of its atom's shortest bond.", "The values with spin–orbit coupling rest on a further run, with no atom moved and the spins started along c. All the others leave it out."], "caution": "Some of these results are doubtful; see the notes after them.", "values": {"magnetic_order": "ferromagnetic", "kind_of_order_is_decided_in_this_method": true, "net_moment_μB_per_formula_unit": 1.0, "magnetisation_T": 0.046, "site_moments_μB": {"Cr": 2.26, "Ta": -0.23}, "spin_polarisation_at_fermi_level_percent": -91, "whole_band_gap_of_the_insulating_spin_eV": 3.09, "with_spin_orbit": {"sizes_of_spin_moments_μB": {"Cr": 2.27, "Ta": 0.21}, "net_spin_moment_μB_per_formula_unit": 1.11}, "without_it_on_the_same_k_points": {"sizes_of_spin_moments_μB": {"Cr": 2.26, "Ta": 0.23}, "net_spin_moment_μB_per_formula_unit": 1.0}, "list_of_orders": [{"order": "parallel spins", "energy_meV_per_magnetic_atom": 0}, {"order": "spins opposed in all of the Cr–Cr pairs at 6.92 Å", "energy_meV_per_magnetic_atom": 74}, {"order": "spins opposed in 1/4 of the Cr–Cr pairs at 6.92 Å", "energy_meV_per_magnetic_atom": 74}, {"order": "spins opposed in half of the Cr–Cr pairs at 6.92 Å", "energy_meV_per_magnetic_atom": 112}]}, "structure": {"cell": {"a": 7.989}, "sites": [["Sr", "8c", 0.25, 0.25, 0.25], ["Cr", "2a", 0, 0, 0], ["Ta", "6b", 0, 0.5, 0.5], ["O", "12d", 0.25, 0, 0.5], ["O", "12e", 0.2504, 0, 0]], "relaxed_in": "r²SCAN+U (U = 1 eV on Cr)", "starting_structure": "a calculated one from the Alexandria database"}, "ground_state": {"method": "r²SCAN+U", "program": "dft", "energy_above_hull_meV_per_atom": 79}, "notes_on_the_results": {"notes": ["By their coarse meshes of k-points, the list's energies can be several meV off.", "The polarisation is averaged over about 0.1 eV, and is negative since it favours the minority spin.", "The lowest calculated mixture of competing phases rests on the fitted energy of Cr, with which that metal's compounds are usually off by 0.1 eV for each of its atoms, and seldom by over 0.3. Alloys and other metal-rich compounds of Cr are left out in r²SCAN+U, and one of them might lower the mixture.", "The pairs that O bridges at over 140° are Cr–O–Ta at 3.99 Å (180°), all opposed; and Ta–O–Ta at 3.99 Å (180°), all parallel.", "This is the lowest state found from nine collinear starts. The list's distances and energies, per Cr, are from rougher runs with fewer k-points, on the structure relaxed from parallel spins. With the full k-points, and relaxed only where that promised a gain, the best other state lies 87 meV per Cr higher. The list leaves out the state without moments, which lies at +1808.", "The electrons with a U may settle in several states, and this is the lowest that a search found in this cell.", "The ground state's Fermi level lies about 1.1 eV above a gap of about 1.9 eV, with 2 electrons between them for every 20 atoms. It is a half-metal, with its gap in the majority spin. The polarisation's average reaches an edge of that gap, so the polarisation isn't a half-metal's 100% in the other spin, and the crystal may only be near one.", "The crystal comes out as a metal with its U, which suits insulators: a U favours moments, and an order of charges or orbitals that would open a gap can be missed."]}}